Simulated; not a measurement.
{"formula": "Rb2Mg2TeO6", "space_group": "C2/m", "property": "relaxed structure and formation energy", "method": {"name": "r²SCAN", "program": "dft", "known_error": "On oxides and halides in our tests, it missed measured formation enthalpies by 0.07 eV per atom and volumes by 1% on average. Its competing phases and elements may have used any of our builds. Put on one zero, their energies agreed within 0.13 meV per atom in nine of ten, but about one magnetic run in fifty ended in another state."}, "notes": ["A learned potential took the relaxation's first steps, and DFT finished it. No distortion of lower symmetry was looked for, except any that an order of spins or orbitals brings, so the crystal may be unstable against one.", "The values with spin–orbit coupling rest on a further run, with no atom moved. All the others leave it out.", "The hull is built from a list of measured and predicted phases of these elements, in the same method. Most of those were relaxed by a learned potential and then loosely by DFT, which in a few left the potential's cell as it was.", "A label such as O1 counts that element's sites, in the structure's order.", "The formation energy is relative to bcc Rb, hcp Mg, trigonal Te and O₂ molecules.", "Our list of phases has no other structure of this formula, so none was compared.", "The gap in r²SCAN is typically 20 to 30% too narrow, by our tests."], "structure": {"cell": {"a": 5.399, "b": 9.236, "c": 6.832, "beta": 107.68}, "sites": [["Rb", "4g", 0, 0.1713, 0], ["Mg", "4h", 0, 0.3347, 0.5], ["Te", "2c", 0, 0, 0.5], ["O", "4i", 0.2464, 0, 0.3427], ["O", "8j", 0.2121, 0.1547, 0.6614]], "relaxed_in": "r²SCAN", "before_relaxation": {"source": "a calculated one from the Alexandria database", "space_group": "C2/m", "cell": {"a": 5.472, "b": 9.365, "c": 6.899, "beta": 107.7}, "sites": [["Rb", "4g", 0, 0.1714, 0], ["Mg", "4h", 0, 0.3352, 0.5], ["Te", "2c", 0, 0, 0.5], ["O", "4i", 0.2462, 0, 0.3417], ["O", "8j", 0.2125, 0.1549, 0.6616]]}}, "values": {"formation_energy_eV_per_atom": -2.054, "energy_above_hull_meV_per_atom": 0, "cohesive_energy_eV_per_atom": 4.26, "band_gap_eV": 3.73, "gap_is_direct": false, "least_direct_gap_eV": 4.01, "density_g_per_cm3": 4.53, "volume_Å3_per_atom": 14.76, "magnetic_order": "none", "formation_energy_with_spin_orbit_eV_per_atom": -2.048, "band_gap_with_spin_orbit_eV": 3.73, "least_direct_gap_with_spin_orbit_eV": 4.02, "dimensions_of_bonding": 3, "is_polar": false, "nearest_neighbours_Å": {"Te–O": 1.95, "Mg–O": 2.11, "Rb–O": 2.8}, "neighbours": {"Rb": "6 O (2 at 2.80, 2 at 2.86 and 2 at 2.88 Å)", "Mg": "6 O (2 at 2.11, 2 at 2.13 and 2 at 2.16 Å) [MgO₆ octahedron, angles 77 to 99°]", "Te": "6 O at 1.95 Å [TeO₆ octahedron, angles 86 to 94°]", "O1": "1 Te at 1.95 Å, 2 Mg at 2.11 Å and 2 Rb at 2.80 Å", "O2": "1 Te at 1.95 Å, 2 Mg at 2.13 and 2.16 Å and 2 Rb at 2.86 and 2.88 Å"}, "shortest_distances_of_other_pairs_Å": {"Mg–Mg": 3.05, "Rb–Rb": 3.07, "Rb–Mg": 3.66}, "lowest_mixture_of_other_formulas": [{"formula": "Rb6Te2O9", "space_group": "C2/c", "share_of_atoms": 0.515, "formation_energy_eV_per_atom": -1.559, "structure_is_from": "the Materials Project"}, {"formula": "Mg3TeO6", "space_group": "R-3", "share_of_atoms": 0.303, "formation_energy_eV_per_atom": -2.336, "structure_is_from": "the Materials Project"}, {"formula": "MgO", "space_group": "Fm-3m", "share_of_atoms": 0.182, "formation_energy_eV_per_atom": -2.973, "structure_is_from": "the Materials Project"}], "energy_above_that_mixture_meV_per_atom": -2}, "notes_on_the_results": {"notes": ["Through its 6 O, Mg shares edges with 3 Mg and 3 Te. Through its 6 O, Te shares edges with 6 Mg. That count leaves out Rb.", "The relaxed crystal is itself among the listed phases, one from Alexandria.", "No moments survive from a start with parallel spins.", "The band gap is indirect, from the zone-boundary point k = (0, 1, 0) to Γ. The least direct gap lies at Γ. Here k is in the reciprocal axes of the conventional cell."]}, "run_times": {"relaxation_and_ground_state": ["The learned potential PET-MAD, first guess at the structure, which DFT may not use (11 atoms): 12 s on 4 vCPUs (AMD EPYC).", "r²SCAN single point, 3 runs (11 atoms): from 4 s (45 k-points) to 28 s (63 k-points, spin-polarised) on 4 vCPUs (Intel Xeon), summing to 55 s.", "r²SCAN relaxation (11 atoms, 63 k-points, 5 steps): 29 s on 4 vCPUs (Intel Xeon).", "r²SCAN single point with band energies, 2 runs (11 atoms, 63 k-points): 15 s (bands at 10 k-points) and 21 s (bands at 105 k-points) on 4 vCPUs (Intel Xeon).", "r²SCAN+SOC single point with band energies (11 atoms, 45 k-points, bands at 12 k-points): 11 s on 16 vCPUs (Intel Xeon).", "Together these used 12 vCPU-minutes."]}}